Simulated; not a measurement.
{"formula": "Na2Ti2As2O", "space_group": "I4/mmm", "property": "sound speeds, the Debye temperature, and rough estimates of the thermal conductivity", "method": {"name": "Christoffel's equation for sound, starting from the crystal as relaxed in LDA", "program": "dft", "run_in": "LDA", "by_quantity": ["Debye temperature, longitudinal speed of sound, transverse speed of sound: LDA, from the elastic constants"], "in_general": "The elastic constants, from strained cells in the ground state's own method, give the speeds and the Debye temperature. Cahill's model gives the conductivity of a glass, and Slack's formula a rough one for the crystal, with no scattering calculated and the anharmonicity guessed from Poisson's ratio. In our test on 51 measured crystals, with r²SCAN's elastic constants, Slack's was typically off by a factor of 2.6, either way. The ground state's own program gives the stresses. Our own scripts fit the elastic constants to them, and apply the published formulas."}, "values": {"longitudinal_sound_speed_of_a_polycrystal_in_km/s": 5.41, "shear_sound_speed_of_a_polycrystal_in_km/s": 2.97, "Debye_mean_of_the_sound_speeds_in_km/s": 3.25, "highest_sound_speed_in_any_direction_in_km/s": 6.49, "lowest_sound_speed_in_any_direction_in_km/s": 2.56, "acoustic_impedance_of_a_polycrystal_in_MRayl": 23.4, "Debye_temperature_from_the_elastic_constants_in_K": 378, "least_lattice_thermal_conductivity_at_300_K_by_Cahill's_model_in_W/(m_K)": 0.86, "lattice_thermal_conductivity_at_300_K_by_Slack's_formula_in_W/(m_K)": null}, "structure": {"cell": {"a": 3.979, "c": 14.948}, "sites": [["Na", "4e", 0, 0, 0.1818], ["Ti", "4c", 0, 0.5, 0], ["As", "4e", 0, 0, 0.3812], ["O", "2a", 0, 0, 0]], "relaxed_in": "LDA", "starting_structure": "a calculated one from the Materials Project"}, "notes_on_the_results": {"notes": ["Sound, from the elastic constants by the DFT code's LDA: in a polycrystal 5.41 km/s lengthwise and 2.97 in shear, from a bulk modulus of 75.6 GPa, a shear modulus of 38.0 GPa and a density of 4.32 g/cm³. Its acoustic impedance is 23.4 MRayl.", "The three waves' speeds in km/s are 6.36, 3.34 and 2.56 along a; 4.56, 2.56 and 2.56 along c. Over all directions they range from 2.56 to 6.49.", "Debye temperature: 378 K, from a mean speed of 3.25 km/s, which is over the single crystal's directions and weights the slowest waves most.", "Cahill's model gives 0.86 W/(m K) at 300 K for the conductivity that its lattice would have as a glass, which is roughly the least that it could have.", "In LDA it is a metal, whose electrons carry and scatter heat, so Slack's estimate is left out."]}, "run_times": {"this_calculation": ["LDA relaxation in a fixed cell for the elastic constants, 4 runs (7 atoms, 17×17×17 k-mesh, 4 steps): 73 s to 2.0 min each on 16 vCPUs, summing to 6.2 min."]}}